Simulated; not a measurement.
{"formula": "HoNiGe", "space_group": "Pnma", "property": "plasma frequency and Fermi velocity", "method": {"name": "r²SCAN", "program": "Our DFT code and BoltzTraP2 26.3.1", "known_error": "In our tests on 28 metals, its plasma frequencies missed the measured ones by 13% in the median and were mostly too high, most of all in the magnets Fe and FeSn, at 1.7 and 2.6 times the measured."}, "notes": ["BoltzTraP2 interpolated the bands from 2950 irreducible k-points. The sums over the Fermi surface are at 300 K, without spin–orbit coupling. The plasma frequency is Drude's, unscreened. All electrons are taken to have one mean free path λ, which isn't calculated. Correlations that make electrons heavier are left out.", "The remaining notes are on the crystal's structure and ground state.", "Ho is calculated as trivalent, with its 4f electrons held in the core, so their moment and levels are left out. Its PAW file is pslibrary's, regenerated with an added f projector that was set by agreement with VASP."], "caution": "The crystal's structure or ground state is in some doubt; see the notes after the results.", "values": {"plasma_frequency_eV": 3.62, "rms_fermi_velocity_1e5_m_per_s": 4.04, "resistivity_times_mean_free_path_1e-16_ohm_m2": 16.0, "lowest_plasma_frequency_eV": 3.2, "highest_plasma_frequency_eV": 4.32, "resistivity_times_mean_free_path_along_best_axis_1e-16_ohm_m2": 10.9, "resistivity_times_mean_free_path_along_worst_axis_1e-16_ohm_m2": 22.2}, "structure": {"cell": {"a": 6.861, "b": 4.189, "c": 7.207}, "sites": [["Ho", "4c", 0.0081, 0.25, 0.2074], ["Ni", "4c", 0.3085, 0.25, 0.9189], ["Ge", "4c", 0.198, 0.25, 0.5892]], "relaxed_in": "r²SCAN", "starting_structure": "a calculated one from the Materials Project"}, "ground_state": {"method": "r²SCAN", "program": "our DFT code", "energy_above_hull_meV_per_atom": 0, "magnetic_order_without_4f_moments": "none"}, "notes_on_the_results": {"notes": ["The plasma frequency is 4.32 eV along b, 3.24 along c and 3.20 along a, with a root mean square of 3.62. On their own k-mesh, these sums have 0.53 states per eV and atom at the Fermi level.", "The resistivity times λ is 10.9 × 10⁻¹⁶ Ω m² along b, 19.7 along a and 22.2 along c, with a harmonic mean of 16.0.", "The remaining notes are on the crystal's structure and ground state.", "Learned potentials relaxed some other structures of this formula and put them higher, and DFT didn't calculate them, so one may still be lower."]}, "run_times": {"this_property": ["Our DFT code, r²SCAN single point with band energies, 11 runs (12 atoms, 224 k-points): from 8 s (bands at 72 k-points) to 46 s (bands at 984 k-points) on 16 vCPUs (AMD EPYC), summing to 5.0 min.", "BoltzTraP2, band interpolation and Boltzmann transport, 5 runs (12 atoms, 6 bands): from 3 s (72 irreducible k-points) to 52 s (2,950 irreducible k-points) on 4 vCPUs (AMD EPYC), summing to 71 s.", "Together these used 84 vCPU-minutes."]}}